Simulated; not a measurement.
{"formula": "LaIrF6", "space_group": "P-31c", "property": "refractive index and optical absorption", "method": {"name": "r²SCAN by independent particles, moved to HSE06's gap, without excitons, local fields, phonons or spin–orbit coupling", "program": "dft", "known_error": "In our tests on 54 crystals with direct gaps over 1.2 eV, it missed the refractive index measured below the gap by 3% on average, while Abbe numbers were about a quarter too high, and absorption near the edge was often only half the measured."}, "notes": ["If p, d or f levels of Ir form a band edge, spin–orbit coupling mixes them, which can brighten a weak or forbidden transition, though not one that parity forbids. r²SCAN misplaces the f levels of La, so the transitions from or to them are unreliable.", "If this gap lies between the filled and the empty d levels of Ir, excitations within that shell can absorb light far below it.", "The onsets share the error of HSE06's gap. We have no test on such crystals, and in our tests on nine compounds of Pd, Pt or Ir without moments, none an oxide, fluoride or chloride, HSE06 missed the measured gap by 0.3 eV on average, either way.", "The remaining notes are on the crystal's structure and ground state.", "In our tests on compounds of Rh, Ir, Pd, Pt or Au with oxygen or a halogen, the gap in r²SCAN was typically 30 to 50% narrower than HSE06's, which may itself be too wide.", "With spin–orbit coupling a gap in r²SCAN is usually too narrow, so it needn't be nearer the real one than the gap without."], "caution": "Some of these results are doubtful; see the notes after them.", "values": {"refractive_index_at_long_wavelengths": 1.6, "electronic_permittivity": 2.56, "refractive_index_at_589_nm": 1.62, "refractive_index_at_589_nm_by_polarisation": {"across c": 1.61, "along c": 1.63}, "birefringence_at_long_wavelengths": 0.026, "birefringence_at_589_nm": 0.028, "abbe_number": 54, "onset_of_direct_absorption_at_1_per_μm_eV": 4.66, "onset_above_band_gap_eV": 0.03, "onset_of_direct_absorption_at_10_per_μm_eV": 5.48, "direct_absorption_at_589_nm_per_μm": 0, "efficiency_of_an_ideal_solar_cell_0.5_μm_thick_by_direct_absorption_percent": 0.0}, "structure": {"cell": {"a": 5.308, "c": 10.363}, "sites": [["La", "2c", "1/3", "2/3", 0.25], ["Ir", "2b", 0, 0, 0], ["F", "12i", -0.0108, 0.2949, 0.1174]], "relaxed_in": "r²SCAN", "starting_structure": "a calculated one from the Alexandria database"}, "ground_state": {"method": "r²SCAN", "program": "dft", "energy_above_hull_meV_per_atom": 92, "magnetic_order": "none"}, "notes_on_the_results": {"notes": ["Every transition is moved up by 1.63 eV, which makes the least direct gap 4.63 eV, as in HSE06. That is also its band gap.", "The transition across r²SCAN's least direct gap, at M, is forbidden or nearly so: its Kane energy 2|p|²/m is under 0.01 eV. No transition at that point up to 3.0 eV higher has a mean Kane energy of 1 eV.", "The polarisations' onsets lie close together: their spread, from where one reaches 1 per μm to where all do, is 0.01 eV.", "Up to 12 eV, the mean ε₂, smoothed by 0.1 eV, has 6 peaks, of which the lowest in energy and the most prominent are 0.35 at 4.8 eV, 0.90 at 5.8 eV, 1.3 at 7.1 eV and 6.0 at 10.1 eV.", "Spin–orbit coupling, which is left out, narrows the least direct gap by 0.31 eV, and may move the onsets by as much."]}, "run_times": {"this_property": ["HSE06 single point with band energies (16 atoms, 48 k-points, bands at 4 k-points): 28 s on 16 vCPUs (AMD EPYC).", "r²SCAN single point with independent-particle optics (16 atoms, 75 k-points, 157 bands, k·p interpolation between the k-points): 52 s on 4 vCPUs (AMD EPYC).", "r²SCAN single point with independent-particle optics (16 atoms, 75 k-points, 1 k-point for the optics, 61 empty bands): 14 s on 4 vCPUs (AMD EPYC).", "Together these used 12 vCPU-minutes."]}}